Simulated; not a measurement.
{"formula": "La2Ni3CuAs4", "space_group": "P-4m2", "property": "electric field gradients and quadrupole couplings", "method": {"name": "r²SCAN", "program": "our DFT code", "known_error": "In our tests on 74 crystals, 83 quadrupole couplings of various elements lay typically 10% from the measured ones, and within 25% four times in five, though small ones can be far off."}, "notes": ["The gradients are for atoms at rest. Vzz is the tensor's principal value of largest size. A coupling is the size of eQVzz/h, for the isotope's tabulated quadrupole moment Q (Stone, IAEA, INDC(NDS)-0833, 2021). A site's number counts its element's sites in the structure's order."], "caution": "Some of these results are doubtful; see the notes after them.", "structure": {"cell": {"a": 4.272, "c": 9.477}, "sites": [["La", "2g", 0, 0.5, 0.2496], ["Ni", "1a", 0, 0, 0], ["Ni", "2g", 0, 0.5, 0.6119], ["Cu", "1b", 0.5, 0.5, 0], ["As", "1c", 0.5, 0.5, 0.5], ["As", "1d", 0, 0, 0.5], ["As", "2g", 0, 0.5, 0.8673]], "relaxed_in": "r²SCAN", "starting_structure": "a calculated one from the Alexandria database"}, "values": {"sites": {"La": {"Vzz_1e21_V_per_m2": -1.06, "asymmetry": 0.02, "isotope": "139La", "quadrupole_coupling_size_MHz": 5.29, "highest_NQR_line_MHz": 1.13}, "Ni1": {"Vzz_1e21_V_per_m2": 0.98, "asymmetry": 0.0, "isotope": "61Ni", "quadrupole_coupling_size_MHz": 3.85, "highest_NQR_line_MHz": 1.92}, "Ni2": {"Vzz_1e21_V_per_m2": -1.07, "asymmetry": 0.88, "isotope": "61Ni", "quadrupole_coupling_size_MHz": 4.18, "highest_NQR_line_MHz": 2.35}, "Cu": {"Vzz_1e21_V_per_m2": 0.75, "asymmetry": 0.0, "Vzz_axis": "along c", "isotope": "63Cu", "quadrupole_coupling_size_MHz": 4.01, "highest_NQR_line_MHz": 2.01}, "As1": {"Vzz_1e21_V_per_m2": -12.0, "asymmetry": 0.0, "isotope": "75As", "quadrupole_coupling_size_MHz": 90.6, "highest_NQR_line_MHz": 45.3}, "As2": {"Vzz_1e21_V_per_m2": -12.2, "asymmetry": 0.0, "isotope": "75As", "quadrupole_coupling_size_MHz": 92.1, "highest_NQR_line_MHz": 46.0}, "As3": {"Vzz_1e21_V_per_m2": -2.49, "asymmetry": 0.57, "isotope": "75As", "quadrupole_coupling_size_MHz": 18.7, "highest_NQR_line_MHz": 9.84}}}, "ground_state": {"method": "r²SCAN", "program": "our DFT code", "energy_above_hull_meV_per_atom": 3, "magnetic_order": "none"}, "notes_on_the_results": {"notes": ["By Löwdin's projections, Cu's d orbitals hold 9.72 electrons, and dxy + dx²−y² − (dxz + dyz)/2 − dz² is +0.02, with z along the axis of Vzz. These counts move charge from anions to cations, so they compare only between sites with like neighbours, and to about 0.03 electron. A positive imbalance makes Vzz more positive, but uneven p orbitals, which aren't counted, often outweigh it.", "The gradient at Ni1 and Ni2 is less sure than the known error says. In our repeats of gradients over 0.3 × 10²¹ V/m² that passed our other checks, our DFT code's and VASP's sizes differed by over a quarter at 17 of 48 sites of Ni and 12 of 44 of Ir, against 4% of all others.", "At La, Ni1, Ni2, As1, As2 and As3, a coarser mesh of k-points may change the gradient by up to a quarter, or by 0.04 × 10²¹ V/m² where it is small.", "Where the asymmetry is near 1, Vzz's sign and axis say little."]}, "run_times": {"this_property": ["Our DFT code, r²SCAN single point with electric field gradients, 2 runs (10 atoms): 22 s (1,152 k-points) and 40 s (2,352 k-points) on 16 vCPUs (AMD EPYC).", "Our DFT code, r²SCAN single point (10 atoms, 512 k-points): 59 s on 4 vCPUs (AMD EPYC).", "Together these used 20 vCPU-minutes."]}}